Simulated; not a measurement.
{"material": "amorphous GeO₂", "defect": "interstitial Ag", "method": "These results are calculated by density functional theory, in the hybrid HSE06 unless a key names another functional. The film is modelled by 6 periodic cells, with no surface, which were chosen from 11 for a low energy and a wide gap. First the learned potential PET-MAD-S 1.6 quenched them from the melt at about 60 K/ps, with springs to keep hot anions from pairing. r²SCAN then aged each by keeping whichever of over 100 local disturbances lowered it, and r²SCAN+rVV10 relaxed it to zero stress. Plain r²SCAN then relaxed its atoms once more. Each site is a random hollow of a cell. The film only relaxes about the defect, and isn't melted or annealed with it, so an impurity that was there during growth may be bonded otherwise. The search can move the defect by a bond or more, and to another place at each charge. Our plane-wave PAW DFT code relaxed each charge at fixed volume and spin, first in r²SCAN (500 eV) from distorted starts and from the neighbouring charges' structures, and then in HSE06 (450 eV) from the best of those, at the k-point (¼, ¼, ¼), with Γ too for the band edges. Spin–orbit coupling and zero-point motion are left out. Charged cells have Kumagai and Oba's correction, and vertical levels that of Gake et al., both in our own code, with the film's dielectric constants from perturbation theory in r²SCAN, at Γ in one to three of its cells.", "known_error": "In our tests, mostly on vacancies, H and main-group guests in oxides and nitrides, a site's thermodynamic level in HSE06 moved by 0.05 eV in VASP at the same structures (root mean square), by 0.2 in a cell four times as large, and by 0.2 with 60% more starts, which moved a mean of six sites by 0.1. Most hardly moved, and a few by 1 eV or more. Those starts moved HSE06's vertical levels by 0.4 eV, and formation energies in both HSE06 and r²SCAN by 0.2, apart from two sites in Si₃N₄. Where we compared them, HSE06's gaps of such cells lay from about 1.5 eV under measured ones (SiO₂ and AlN) to about 1 over (Nb₂O₅), so whether a level near an edge is in a real film's gap isn't settled.", "check_against_measurements": "In HSE06, eleven vertical levels in amorphous oxides were 0.9 eV from measured absorption, photoemission and detrapping energies (root mean square), which misses our bar of 0.6, though an absorption also has the attraction that these leave out. The error in a change was 1.2 eV, against 2.1 for predicting none. HSE06's thermodynamic levels in two silicate glasses failed against redox potentials in melts: under 80% of pairs were in order, and changes were worse than predicting none. A melt compensates each charge and these cells don't, and the errors follow the defect's charge, by about 1 eV for each unit.", "definitions": "A level is the Fermi level at which two relaxed charges are equal in energy, whatever barrier lies between them. A vertical level keeps the atoms of its first charge, and has no attraction between electron and hole. Each method's edges are its own highest filled and lowest empty levels of the same cell with nothing added. They can be tail states, and they and the film's own traps can lie on the miscoordinated atoms that a fast quench leaves. U is the level at which a charge gains an electron less that at which it loses one. It is given only at sites where every carrier is on or beside the defect, and the spin on the Ag changes in both steps with no bond between anions made or broken, so its mean needn't be the difference of the mean levels. A carrier counts as spread if under about half of it lies in a sphere of 15 atoms' volume. So small a cell can't hold a shallow, hydrogen-like state. A state with no unpaired electron is spin-restricted. Each method has its own state of each charge, which is the lowest that it found, except that one with a spread carrier has to be 0.7 eV lower to count, and one with a carrier trapped elsewhere 0.5 eV. Charges that weren't tried can be lower, as the film itself can trap further carriers. A bond is any contact within 0.45 Å of the covalent radii's sum that no third atom bridges at over 80°. Formation energies have the Fermi level at the method's own valence edge, and exchange atoms with fcc Ag. They leave out what the glass itself gained, where undoing the defect shows a gain. If the Ag held all the change, its formal valence would be the charge. An atom's spin or share is that in its Voronoi cell.", "charges_tried": ["+2", "+1", "0", "−1"], "charges_left_out_as_too_large_for_the_cell": ["+3"], "site": "6 of 6", "place_angstrom": [9.6, 2.08, 0.85], "the_host_cells_atoms_by_number_of_bonds_in_r2scan": {"Ge": {"4": 36}, "O": {"2": 72}}, "structure_before_relaxing_made_from_the_r2scan_host": {"lattice_angstrom": [[12.216, -0.336, -0.375], [-0.352, 12.298, 0.174], [-0.378, 0.186, 11.481]], "positions_angstrom": {"Ge1": [4.86, 0.44, 0.19], "Ge2": [6.83, 8.52, 10.1], "Ge3": [-0.54, 3.35, 10.43], "Ge4": [0.73, 9.36, 10.86], "Ge5": [4.32, 2.21, 8.97], "Ge6": [9.07, 8.0, 1.31], "Ge7": [1.39, 0.42, 5.83], "Ge8": [5.92, 10.61, 8.27], "Ge9": [1.84, 3.31, 5.37], "Ge10": [2.24, 6.26, 4.77], "Ge11": [1.4, 2.48, 8.1], "Ge12": [11.34, 9.26, 7.46], "Ge13": [0.03, 0.58, 3.05], "Ge14": [2.13, 7.08, 8.0], "Ge15": [7.05, 9.04, 5.98], "Ge16": [1.27, 8.75, 3.51], "Ge17": [6.58, 1.39, 7.22], "Ge18": [6.08, 2.75, 1.65], "Ge19": [10.29, 5.98, 3.48], "Ge20": [3.29, 4.46, 1.14], "Ge21": [4.14, 5.23, 9.86], "Ge22": [1.81, 9.72, 6.42], "Ge23": [4.03, 10.02, 10.54], "Ge24": [-0.35, 6.58, 10.3], "Ge25": [3.63, 7.49, 2.4], "Ge26": [1.88, 1.79, 1.03], "Ge27": [6.91, 4.95, 11.27], "Ge28": [7.38, 5.02, 2.96], "Ge29": [11.21, 3.07, 3.67], "Ge30": [9.01, 1.97, 5.55], "Ge31": [6.43, 7.96, 3.19], "Ge32": [9.42, 6.96, 6.29], "Ge33": [11.46, 10.01, 1.29], "Ge34": [9.22, 1.82, 8.48], "Ge35": [9.28, 11.52, 6.87], "Ge36": [8.71, 6.24, 9.04], "O37": [11.63, 1.87, 2.5], "O38": [2.03, 3.4, 1.7], "O39": [2.29, 3.55, 7.04], "O40": [2.88, 4.55, 10.86], "O41": [0.54, 10.41, 0.48], "O42": [0.18, 3.42, 8.85], "O43": [-0.02, 9.72, 9.33], "O44": [9.75, 2.62, 7.01], "O45": [10.88, 11.55, 1.84], "O46": [1.59, 0.6, 2.27], "O47": [3.52, 6.52, 8.88], "O48": [2.37, 8.69, 2.14], "O49": [0.56, 1.89, -0.12], "O50": [5.15, 1.23, 10.16], "O51": [9.58, 0.33, 5.34], "O52": [1.99, 6.26, 6.47], "O53": [7.41, 7.42, 8.84], "O54": [8.11, 7.6, -0.08], "O55": [2.33, 1.67, 4.97], "O56": [-0.35, 4.98, 11.04], "O57": [7.47, 2.04, 8.59], "O58": [10.27, 6.95, 2.03], "O59": [6.99, 3.31, 3.04], "O60": [6.51, 3.29, 11.62], "O61": [4.78, 3.91, 1.82], "O62": [9.41, 0.08, 8.22], "O63": [2.63, 1.84, 9.15], "O64": [5.15, 8.23, 2.01], "O65": [6.4, 11.95, 7.29], "O66": [4.89, 1.72, 7.39], "O67": [8.73, 5.37, 3.98], "O68": [9.08, 5.65, 7.42], "O69": [2.01, 11.43, 6.69], "O70": [8.31, 10.18, 6.35], "O71": [6.22, 6.23, 3.46], "O72": [10.04, 9.28, 0.63], "O73": [10.02, 8.15, 7.45], "O74": [4.78, 3.89, 8.95], "O75": [5.81, 9.23, 7.19], "O76": [5.75, 1.04, 1.59], "O77": [2.24, 9.49, 4.76], "O78": [9.56, 2.81, 4.15], "O79": [-0.15, 12.2, 4.83], "O80": [3.34, 1.26, 0.28], "O81": [10.88, 10.87, 7.05], "O82": [10.2, 6.75, 9.81], "O83": [3.65, 7.04, 4.11], "O84": [11.3, 4.65, 2.97], "O85": [0.3, 7.75, 11.42], "O86": [0.6, 6.76, 8.8], "O87": [2.43, 4.57, 4.33], "O88": [7.99, 8.47, 2.6], "O89": [8.1, 4.91, 10.01], "O90": [4.17, 11.19, 11.86], "O91": [10.01, 2.49, 9.87], "O92": [5.13, 8.65, 10.6], "O93": [2.62, 8.74, 7.64], "O94": [0.89, 7.09, 3.99], "O95": [7.26, 2.0, 5.72], "O96": [0.08, 3.34, 5.4], "O97": [2.45, 9.33, 10.61], "O98": [4.36, 10.87, 9.03], "O99": [10.63, 6.73, 5.05], "O100": [-0.19, 9.58, 3.14], "O101": [7.88, 5.41, 1.32], "O102": [7.87, 7.52, 5.71], "O103": [6.14, 9.1, 4.48], "O104": [7.12, 10.16, 9.5], "O105": [0.17, 9.12, 6.52], "O106": [5.48, 5.87, 10.8], "O107": [0.64, 1.18, 7.22], "O108": [3.06, 6.14, 1.46], "Ag109": [9.6, 2.08, 0.85]}}, "gap_in_hse06_ev": 5.16, "gap_in_r2scan_ev": 3.88, "levels": [{"charges": "+2/+1", "above_valence_edge_in_hse06_ev": 0.08, "below_conduction_edge_in_hse06_ev": 5.08, "above_valence_edge_in_r2scan_ev": -0.33}, {"charges": "+1/0", "above_valence_edge_in_hse06_ev": 4.88, "below_conduction_edge_in_hse06_ev": 0.27, "above_valence_edge_in_r2scan_ev": 3.82}, {"charges": "0/−1", "above_valence_edge_in_hse06_ev": 3.28, "below_conduction_edge_in_hse06_ev": 1.88, "above_valence_edge_in_r2scan_ev": 2.46}, {"charges": "+1/−1", "above_valence_edge_in_hse06_ev": 4.08, "below_conduction_edge_in_hse06_ev": 1.08, "above_valence_edge_in_r2scan_ev": 3.14}], "vertical_levels": [{"from_charge": "+2", "to_charge": "+1", "above_valence_edge_in_hse06_ev": 1.26, "below_conduction_edge_in_hse06_ev": 3.9}, {"from_charge": "0", "to_charge": "+1", "above_valence_edge_in_hse06_ev": 1.03, "below_conduction_edge_in_hse06_ev": 4.13}, {"from_charge": "0", "to_charge": "−1", "above_valence_edge_in_hse06_ev": 4.32, "below_conduction_edge_in_hse06_ev": 0.84}, {"from_charge": "−1", "to_charge": "0", "above_valence_edge_in_hse06_ev": 2.28, "below_conduction_edge_in_hse06_ev": 2.88}], "u_by_charge_in_hse06_ev": {"+1": 4.81, "0": -1.61}, "states_in_hse06": [{"charge": "+2", "unpaired_electrons": 1, "carriers": "on or beside the defect", "lowest_of_the_charges_tried_at_fermi_levels": "below 0.08 eV", "formation_energy_in_r2scan_ev": -1.61, "correction_included_in_hse06_ev": 1.58, "bonds_of_the_added_Ag": "O at 2.17, O at 2.18, O at 2.28 Å", "atoms_with_most_spin": [{"atom": "Ag109", "spin": 0.55}, {"atom": "O94", "spin": 0.17, "from_the_added_atom_angstrom": 2.2, "bonds": "Ge at 1.84, Ge at 1.84, Ag at 2.18 Å"}, {"atom": "O84", "spin": 0.1, "from_the_added_atom_angstrom": 2.2, "bonds": "Ge at 1.80, Ge at 1.81, Ag at 2.17 Å"}], "unpaired_electrons_tried_in_either_method": [1], "starts": {"HSE06": 1, "r²SCAN": 16}, "largest_force_ev_per_angstrom": 0.031, "relaxed_positions_of_atoms_that_moved_over_0.15_angstrom": {"O40": [2.88, 4.74, 10.82], "O43": [-0.07, 9.53, 9.39], "O47": [3.61, 6.47, 8.7], "O52": [1.85, 6.39, 6.43], "O56": [-0.35, 4.99, 11.19], "O77": [2.19, 9.29, 4.84], "O81": [10.82, 10.91, 7.25], "O86": [0.67, 6.64, 8.87], "O94": [1.01, 6.94, 3.79], "O96": [0.12, 3.5, 5.38], "O108": [2.91, 6.05, 1.64], "Ag109": [12.92, 5.33, 1.67]}}, {"charge": "+1", "unpaired_electrons": 0, "carriers": "on or beside the defect", "lowest_of_the_charges_tried_at_fermi_levels": "above 0.08 eV and below 4.08 eV", "formation_energy_in_r2scan_ev": -1.94, "correction_included_in_hse06_ev": 0.49, "bonds_of_the_added_Ag": "O at 2.35, O at 2.51, O at 2.54 Å", "unpaired_electrons_tried_in_either_method": [0, 2], "starts": {"HSE06": 1, "r²SCAN": 17}, "largest_force_ev_per_angstrom": 0.022, "relaxed_positions_of_atoms_that_moved_over_0.15_angstrom": {"Ag109": [12.71, 5.45, 1.37]}}, {"charge": "0", "unpaired_electrons": 1, "carriers": "on or beside the defect", "formation_energy_in_r2scan_ev": 1.88, "bonds_of_the_added_Ag": "O at 2.25, O at 2.40, Ge at 2.53 Å", "atoms_with_most_spin": [{"atom": "Ge3", "spin": 0.34, "from_the_added_atom_angstrom": 2.5, "bonds": "O at 1.76, O at 1.76, O at 1.77, Ag at 2.53 Å"}, {"atom": "Ag109", "spin": 0.28}, {"atom": "O49", "spin": 0.1, "from_the_added_atom_angstrom": 3.5, "bonds": "Ge at 1.76, Ge at 1.76 Å"}], "other_minima": [{"uncorrected_energy_over_this_in_hse06_ev": 0.12, "unpaired_electrons": 1}], "unpaired_electrons_tried_in_either_method": [1], "starts": {"HSE06": 2, "r²SCAN": 18}, "largest_force_ev_per_angstrom": 0.027, "relaxed_positions_of_atoms_that_moved_over_0.15_angstrom": {"Ge1": [4.88, 0.29, 0.22], "Ge2": [6.97, 8.46, 10.17], "Ge3": [-0.84, 2.78, 10.76], "Ge4": [0.8, 9.75, 10.73], "Ge6": [9.08, 8.28, 1.46], "Ge7": [1.33, 0.53, 5.99], "Ge8": [5.97, 10.46, 8.27], "Ge9": [1.61, 3.44, 5.6], "Ge11": [1.24, 2.57, 8.37], "Ge12": [11.49, 9.34, 7.37], "Ge13": [0.05, 0.73, 3.15], "Ge14": [2.51, 7.21, 7.88], "Ge15": [7.06, 8.88, 5.98], "Ge17": [6.37, 1.16, 7.18], "Ge18": [5.82, 2.82, 1.34], "Ge19": [10.08, 6.01, 3.49], "Ge20": [2.94, 4.59, 0.47], "Ge21": [4.42, 5.3, 9.52], "Ge22": [1.92, 9.78, 6.28], "Ge23": [4.19, 9.96, 10.55], "Ge24": [0.24, 6.75, 10.44], "Ge25": [3.69, 7.37, 2.31], "Ge26": [1.94, 1.49, 0.9], "Ge27": [7.09, 4.8, 11.14], "Ge28": [7.21, 5.12, 2.76], "Ge29": [11.0, 3.09, 3.82], "Ge30": [8.81, 1.88, 5.6], "Ge31": [6.4, 8.18, 3.1], "Ge32": [9.51, 6.97, 6.41], "Ge33": [11.56, 10.18, 1.25], "Ge34": [9.03, 1.41, 8.5], "Ge35": [9.25, 11.38, 6.65], "Ge36": [9.15, 6.06, 9.17], "O37": [11.51, 1.98, 2.58], "O38": [1.97, 3.24, 1.12], "O39": [1.93, 3.76, 7.28], "O40": [2.86, 5.11, 10.25], "O41": [0.58, 10.73, 0.42], "O42": [-0.05, 3.3, 9.27], "O43": [0.17, 10.16, 9.16], "O44": [9.55, 2.37, 7.12], "O45": [10.96, 11.67, 1.93], "O46": [1.65, 0.83, 2.49], "O47": [4.05, 6.55, 8.35], "O48": [2.34, 8.46, 2.0], "O49": [0.52, 1.26, -0.11], "O51": [9.39, 0.27, 5.23], "O53": [7.99, 7.4, 9.18], "O54": [7.93, 7.86, 0.26], "O55": [2.24, 1.85, 5.24], "O56": [0.83, 5.62, 11.62], "O57": [7.3, 1.64, 8.59], "O58": [10.16, 7.06, 2.11], "O59": [6.33, 3.62, 2.82], "O60": [6.72, 3.18, 11.62], "O61": [4.45, 3.52, 0.56], "O62": [9.29, -0.27, 8.07], "O63": [2.58, 2.11, 9.38], "O64": [5.06, 8.43, 2.0], "O65": [6.27, 11.74, 7.13], "O66": [4.69, 1.5, 7.46], "O67": [8.53, 5.31, 3.87], "O68": [9.31, 5.62, 7.49], "O70": [8.37, 9.99, 6.15], "O71": [6.2, 6.44, 3.21], "O72": [10.1, 9.43, 0.67], "O73": [10.27, 8.11, 7.53], "O74": [4.93, 3.8, 8.82], "O75": [5.96, 8.99, 7.32], "O76": [5.6, 1.11, 1.59], "O77": [2.3, 9.53, 4.6], "O78": [9.35, 2.82, 4.27], "O79": [-0.23, 12.45, 4.96], "O80": [3.15, 0.44, 0.29], "O81": [10.9, 10.84, 6.74], "O82": [10.76, 6.0, 9.86], "O84": [11.07, 4.63, 2.97], "O85": [0.08, 8.27, 11.27], "O86": [1.12, 7.11, 8.96], "O87": [2.18, 4.57, 4.42], "O88": [8.02, 8.75, 2.77], "O89": [8.43, 4.74, 10.06], "O90": [4.58, 11.08, 11.85], "O91": [9.81, 1.77, 9.99], "O92": [5.2, 8.52, 10.44], "O93": [2.88, 8.87, 7.43], "O95": [7.06, 1.91, 5.75], "O96": [-0.16, 3.41, 5.55], "O97": [2.52, 9.5, 10.64], "O100": [-0.08, 9.65, 3.03], "O101": [7.95, 5.35, 1.19], "O102": [7.91, 7.37, 5.86], "O105": [0.33, 9.11, 6.49], "O106": [5.8, 5.8, 10.48], "O107": [0.66, 1.19, 7.47], "O108": [3.61, 5.89, 1.45], "Ag109": [11.73, 3.99, 0.75]}}, {"charge": "−1", "unpaired_electrons": 0, "carriers": "on or beside the defect", "lowest_of_the_charges_tried_at_fermi_levels": "above 4.08 eV", "formation_energy_in_r2scan_ev": 4.34, "correction_included_in_hse06_ev": 0.02, "bonds_of_the_added_Ag": "O at 2.37, Ge at 2.45, O at 2.48 Å", "unpaired_electrons_tried_in_either_method": [0], "starts": {"HSE06": 1, "r²SCAN": 21}, "largest_force_ev_per_angstrom": 0.044, "relaxed_positions_of_atoms_that_moved_over_0.15_angstrom": {"Ge2": [6.96, 8.46, 10.17], "Ge3": [-0.94, 2.86, 10.89], "Ge4": [0.79, 9.77, 10.74], "Ge6": [9.08, 8.29, 1.47], "Ge7": [1.35, 0.52, 6.02], "Ge8": [5.98, 10.47, 8.26], "Ge9": [1.62, 3.43, 5.65], "Ge11": [1.17, 2.57, 8.43], "Ge12": [11.49, 9.35, 7.37], "Ge13": [0.07, 0.72, 3.17], "Ge14": [2.53, 7.21, 7.89], "Ge15": [7.06, 8.88, 5.95], "Ge17": [6.37, 1.14, 7.18], "Ge18": [5.83, 2.84, 1.27], "Ge19": [10.07, 6.01, 3.49], "Ge20": [2.94, 4.61, 0.45], "Ge21": [4.42, 5.29, 9.51], "Ge22": [1.94, 9.77, 6.29], "Ge23": [4.19, 9.98, 10.54], "Ge24": [0.29, 6.76, 10.47], "Ge25": [3.7, 7.36, 2.31], "Ge26": [1.91, 1.51, 0.87], "Ge27": [7.11, 4.79, 11.1], "Ge28": [7.21, 5.13, 2.71], "Ge29": [11.01, 3.1, 3.84], "Ge30": [8.83, 1.88, 5.62], "Ge31": [6.39, 8.18, 3.07], "Ge33": [11.56, 10.18, 1.26], "Ge34": [9.05, 1.31, 8.51], "Ge35": [9.26, 11.36, 6.55], "Ge36": [9.19, 6.08, 9.17], "O37": [11.46, 1.92, 2.66], "O38": [2.09, 3.23, 1.16], "O39": [1.91, 3.74, 7.33], "O40": [2.86, 5.13, 10.22], "O41": [0.58, 10.73, 0.43], "O42": [-0.11, 3.29, 9.31], "O43": [0.13, 10.18, 9.18], "O44": [9.56, 2.31, 7.14], "O45": [10.96, 11.64, 1.97], "O46": [1.65, 0.85, 2.48], "O47": [4.07, 6.54, 8.34], "O48": [2.34, 8.44, 2.01], "O49": [0.54, 1.29, -0.15], "O51": [9.43, 0.29, 5.16], "O53": [8.02, 7.42, 9.22], "O54": [7.87, 7.92, 0.29], "O55": [2.24, 1.85, 5.27], "O56": [0.89, 5.67, 11.66], "O57": [7.31, 1.57, 8.59], "O58": [10.14, 7.05, 2.1], "O59": [6.33, 3.63, 2.77], "O60": [6.77, 3.17, 11.59], "O61": [4.53, 3.6, 0.44], "O62": [9.2, -0.37, 7.96], "O63": [2.56, 2.08, 9.38], "O64": [5.04, 8.45, 2.0], "O65": [6.22, 11.72, 7.08], "O66": [4.7, 1.5, 7.44], "O67": [8.51, 5.34, 3.84], "O68": [9.33, 5.63, 7.49], "O70": [8.38, 10.0, 5.96], "O71": [6.18, 6.44, 3.16], "O72": [10.1, 9.43, 0.67], "O73": [10.23, 8.16, 7.51], "O74": [4.92, 3.79, 8.8], "O75": [6.01, 8.99, 7.32], "O76": [5.6, 1.13, 1.55], "O77": [2.29, 9.54, 4.61], "O78": [9.36, 2.9, 4.33], "O79": [-0.17, 12.39, 4.96], "O80": [3.14, 0.42, 0.31], "O81": [10.9, 10.83, 6.69], "O82": [10.79, 6.09, 9.84], "O84": [11.07, 4.65, 3.0], "O85": [0.1, 8.29, 11.29], "O86": [1.15, 7.15, 8.98], "O87": [2.22, 4.55, 4.47], "O88": [8.03, 8.75, 2.79], "O89": [8.46, 4.75, 10.03], "O90": [4.59, 11.1, 11.83], "O91": [9.86, 1.53, 9.97], "O92": [5.18, 8.52, 10.43], "O93": [2.92, 8.86, 7.42], "O95": [7.08, 1.89, 5.75], "O96": [-0.14, 3.44, 5.57], "O97": [2.51, 9.54, 10.62], "O100": [-0.09, 9.6, 3.02], "O101": [7.95, 5.36, 1.14], "O102": [7.89, 7.35, 5.87], "O103": [6.02, 8.99, 4.56], "O105": [0.35, 9.09, 6.52], "O106": [5.84, 5.8, 10.42], "O107": [0.64, 1.18, 7.48], "O108": [3.68, 5.88, 1.44], "Ag109": [11.42, 4.1, 0.72]}}]}